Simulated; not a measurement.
{"formula": "Na2USnTe4", "space_group": "P2/m", "property": "magnetic ground state among collinear orders", "method": {"name": "r²SCAN+rVV10", "program": "dft", "known_error": "On compounds of Ce, Yb and the actinides in our tests, it told rightly whether a magnet has a net moment or is an antiferromagnet in 29 of 41, and gave moments to 30 of 43 that have no magnetic order. Its competing phases and elements may have used any of our builds. Put on one zero, their energies agreed within 0.13 meV per atom in nine of ten, but about one magnetic run in fifty ended in another state."}, "notes": ["The moments are spins alone, and a site's is that within a sphere whose radius is about 0.4 of its atom's shortest bond.", "A label such as Te1 counts that element's sites, in the structure's order.", "A partly filled 5f shell has several states in r²SCAN, and a calculation can end in one that is up to 0.1 eV per atom above the lowest, with another gap and another ranking of the magnetic orders.", "The moments on uranium are the spins alone, without the orbital moment, which opposes the spin and is usually as large or larger. The real moments on uranium, and their order, may be quite different, or they may vanish.", "Spin–orbit coupling, which is left out, splits the 5f bands of uranium, and may change the band gap markedly."], "caution": "Some of these results are doubtful; see the notes after them.", "values": {"magnetic_order": "ferromagnetic", "kind_of_order_is_decided_in_this_method": false, "net_moment_μB_per_formula_unit": 2.0, "magnetisation_T": 0.091, "site_moments_μB": {"U": 2.18, "Te1": -0.06, "Te2": -0.07}, "list_of_orders": [{"order": "spins opposed in all of the U–U pairs at 4.49 Å, none at 7.70 Å and all at 7.87 Å", "energy_meV_per_magnetic_atom": -13.7}, {"order": "spins opposed in all of the U–U pairs at 4.49 Å, half at 7.70 Å and half at 7.87 Å", "energy_meV_per_magnetic_atom": -12.9}, {"order": "spins opposed in all of the U–U pairs at 4.49 Å, half at 7.70 Å and all at 7.87 Å", "energy_meV_per_magnetic_atom": -12.3}, {"order": "spins opposed in all of the U–U pairs at 4.49 Å, all at 7.70 Å and none at 7.87 Å", "energy_meV_per_magnetic_atom": -12.2}, {"order": "parallel spins", "energy_meV_per_magnetic_atom": 0}]}, "structure": {"cell": {"a": 7.696, "b": 4.487, "c": 7.865, "beta": 109.11}, "sites": [["Na", "1a", 0, 0, 0], ["Na", "1f", 0, 0.5, 0.5], ["U", "1e", 0.5, 0.5, 0], ["Sn", "1g", 0.5, 0, 0.5], ["Te", "2m", 0.2641, 0, 0.7595], ["Te", "2n", 0.2654, 0.5, 0.2428]], "relaxed_in": "r²SCAN+rVV10", "starting_structure": "a calculated one from the Alexandria database"}, "ground_state": {"method": "r²SCAN+rVV10", "program": "dft", "energy_above_hull_meV_per_atom": 12}, "notes_on_the_results": {"notes": ["By their coarse meshes of k-points, the list's energies can be several meV off.", "The magnetic order is undecided, since the states that were compared may fill their orbitals differently. The values are for the one that ends lowest.", "This is the lowest state found from 12 collinear starts. The list's distances and energies, per U, are from rougher runs with fewer k-points, on the structure relaxed from parallel spins. With the two compared states relaxed and with the full k-points, the best other state lies 1.6 meV per U higher. The list leaves out further states, from −12.2 up.", "The rougher runs and the final ones disagree by far more than their k-points explain, so they probably reached different fillings of the orbitals. So the differences from parallel spins in the list aren't couplings of the spins, and the order is in doubt.", "Its bands and formation energy have no values with spin–orbit coupling, since the further runs for that didn't find the crystal's gap again, even without the coupling.", "The sizes of their spin moments in μB with the coupling, and in brackets without it, are: U 2.08 (2.23), net 1.94 (2.00) per formula unit.", "In r²SCAN+rVV10, a gap as narrow as this crystal's is often half the real one, or less."]}}